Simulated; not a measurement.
{"formula": "La6GeP4", "space_group": "Cmcm", "property": "electric field gradients and quadrupole couplings", "method": {"name": "r²SCAN+rVV10", "program": "dft", "known_error": "In our tests on 74 crystals, none a known magnet or with a U, 83 quadrupole couplings lay typically 10% from the measured ones, but small ones can be far off, and in four salts with nearly degenerate d orbitals Fe's Mössbauer splittings were mostly 1.6 to 3 times too large."}, "notes": ["The gradients are for atoms at rest. Vzz is the tensor's principal value of largest size. A coupling is the size of eQVzz/h, for the isotope's tabulated quadrupole moment Q (Stone, IAEA, INDC(NDS)-0833, 2021). A site's number counts its element's sites in the structure's order.", "The gradients are those of the magnetic state, whose order, uneven filling of the orbitals or slight distortion can give a site a gradient or an asymmetry that the structure's symmetry forbids. Where it makes a site's atoms differ, the largest is given. An NQR line leaves out the hyperfine field of that order, which would split it.", "The remaining notes are on the crystal's structure and ground state.", "r²SCAN+rVV10 can give a metal moments that are too large, or that the real one lacks, and can choose the wrong order."], "caution": "Some of these results are doubtful; see the notes after them.", "values": {"sites": {"La1": {"Vzz_1e21_V_per_m2": -1.1, "asymmetry": 0.45, "Vzz_axis": "at 19° to its shortest bond (to P)", "isotope": "139La", "quadrupole_coupling_size_MHz": 5.5, "highest_NQR_line_MHz": 1.15}, "La2": {"Vzz_1e21_V_per_m2": -6.68, "asymmetry": 0.37, "Vzz_axis": "along c", "isotope": "139La", "quadrupole_coupling_size_MHz": 33.3, "highest_NQR_line_MHz": 7.03}, "La3": {"Vzz_1e21_V_per_m2": 10.9, "asymmetry": 0.04, "Vzz_axis": "towards a neighbouring P", "isotope": "139La", "quadrupole_coupling_size_MHz": 54.2, "highest_NQR_line_MHz": 11.6}, "La4": {"Vzz_1e21_V_per_m2": 10.6, "asymmetry": 0.36, "Vzz_axis": "at 13° to its shortest bond (to P)", "isotope": "139La", "quadrupole_coupling_size_MHz": 52.9, "highest_NQR_line_MHz": 11.2}, "Ge": {"Vzz_1e21_V_per_m2": -6.37, "asymmetry": 0.57, "isotope": "73Ge", "quadrupole_coupling_size_MHz": 30.2, "highest_NQR_line_MHz": 4.89}, "P1": {"Vzz_1e21_V_per_m2": -0.21, "asymmetry": 0.32}, "P2": {"Vzz_1e21_V_per_m2": 0.41, "asymmetry": 0.91}}}, "structure": {"cell": {"a": 4.272, "b": 13.966, "c": 21.511}, "sites": [["La", "4a", 0, 0, 0], ["La", "4c", 0, 0.1804, 0.25], ["La", "8f", 0, 0.2751, 0.5826], ["La", "8f", 0, 0.4531, 0.1641], ["Ge", "4c", 0, 0.8377, 0.25], ["P", "8f", 0, 0.0897, 0.1271], ["P", "8f", 0, 0.3623, 0.043]], "relaxed_in": "r²SCAN+rVV10", "starting_structure": "a calculated one from the Alexandria database"}, "ground_state": {"method": "r²SCAN+rVV10", "program": "dft", "energy_above_hull_meV_per_atom": 4, "magnetic_order": "ferromagnetic", "kind_of_order_is_decided_in_this_method": false}, "notes_on_the_results": {"notes": ["At Ge, P1 and P2, a coarser mesh of k-points may change the gradient by up to a quarter, or by 0.04 × 10²¹ V/m² where it is small.", "Where the asymmetry is near 1, Vzz's sign and axis say little.", "The remaining notes are on the crystal's structure and ground state.", "The magnetic order is undecided, since a rougher run with opposed spins, which are slight within the atomic spheres, ended near or below parallel spins and wasn't followed up."]}, "run_times": {"this_property": ["r²SCAN+rVV10 single point with electric field gradients, 2 runs (22 atoms, spin-polarised): 1.8 min (160 k-points) and 2.6 min (300 k-points) on 16 vCPUs (AMD EPYC)."]}}